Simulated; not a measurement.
{"material": "PdZn on α-Ga₂O₃(0001)", "family": "contacts to zinc oxide and gallium oxide", "design": {"semiconductor": "alpha-Ga2O3", "face": "(0001)", "contact": "PdZn"}, "name": "PdZn on α-Ga₂O₃(0001)", "semiconductor": "alpha-Ga2O3", "semiconductor_face": "(0001)", "contact": "PdZn", "contact_structure": "relaxed from COD 1538775", "contact_space_group": "P4/mmm", "spin": "none, so any magnetic order is left out", "terminating_element": null, "segregated_element": null, "method": "Periodic cells of alternating semiconductor and contact, each with two interfaces and its own orientation of the contact, which takes the strain. The learned potential PET-MAD chose each cell's endings and arrangement. Our DFT code then relaxed all but the semiconductor's middle in r²SCAN (PAW, 480 eV). A barrier joins r²SCAN's Fermi level to the bulk's HSE06 band edges through the electrostatic potential in that middle, with spin–orbit coupling in the valence edge. It and the interface energy are means of the cell's two interfaces. The interface energy is against the bulk semiconductor and the strained contact, whose strain energy is the learned potential's, at the chemical potentials given, which are in the middle of any range that is left free, and against the pure element for any added atoms. That with no reservoir has each cell at the potentials that favour it least, of those that the two crystals allow. A relaxation has settled once its forces are under 0.12 eV/Å and the next step promises under 0.03 eV, or once they are under 0.35 eV/Å and two steps have gained under 0.03 eV.", "check_against_measurements": {"summary": "This method failed its comparison with measurements on such contacts. Against published electron barriers of 28 contacts on ZnO and β-Ga₂O₃, it was 0.57 eV off (root mean square), and 0.28 eV too low on average. The difference between two contacts was 0.75 eV off, which is worse than the 0.25 eV of predicting none, as it makes barriers vary with the metal far more than measured ones do. Compounds and interface energies are unchecked. That comparison came before the search was made to favour stoichiometric faces, and a rerun of most of its cases was still worse than predicting none. The calculated gaps of ZnO and β-Ga₂O₃ are only 2.50 and 4.19 eV, against a measured 3.35 (as quoted in Allen's thesis, University of Canterbury, 2008) and 4.88 (as quoted by Mock et al., Physical Review B 96, 245205, 2017), so hole barriers are probably too low. So these values are this method's, and aren't known to be a real contact's.", "properties": {}}, "notes": ["with one cell, the barrier is that of the arrangement found, and another search could give a different one", "every interface is clean and at 0 K; the search lets the outer 3 to 4 Å of each crystal mix, which for a reactive metal can take up most or all of the contact, as that may be only 11 Å thick", "the search is short and can miss the lowest arrangement, and the barriers have no image lowering or band bending", "the k-mesh is shifted to leave out the zone's centre, so states at a band's very edge aren't sampled; a negative barrier means that the Fermi level lies in the band, and its size is rough", "VASP supplied the band edges' small steps from the k-mesh to the true extrema, and the spin–orbit shift", "in choosing the cells, any more or less O than a stoichiometric face has was priced at whichever end of the semiconductor's range of chemical potentials favours it least"], "electron_barrier_eV": 1.27, "hole_barrier_eV": 3.35, "hse06_band_gap_eV": 4.62, "interface_energy_J_per_m2": 1.55, "interface_energy_with_no_reservoir_J_per_m2": 1.78, "values_are": "means over the cells", "cells_without_a_result": 0, "barrier_standard_error_eV": 0.27, "barrier_standard_error_is": "from the 0.27 eV by which such a contact's cells usually scatter", "chemical_potentials_against_the_elements_eV": {"Ga": -2.59, "O": -1.72, "Pd": -0.6, "Zn": -0.6}, "cells": [{"contact_face": "(111)", "contact_strains_percent": [5.9, -4.7], "area_angstrom2": 64.5, "formula": "Ga54O81Pd28Zn31", "electron_barrier_eV": 1.27, "hole_barrier_eV": 3.35, "interface_energy_J_per_m2": 1.55, "rough_electron_barriers_at_the_semiconductors_upper_and_lower_faces_from_the_field_in_its_middle_eV": [1.47, 1.07], "k_mesh": [4, 4, 1], "largest_force_eV_per_angstrom": 0.057, "relaxation_settled": true, "thickest_mixed_layer_angstrom": 0.0, "contact_atoms": 59, "contact_atoms_over_3.6_angstrom_from_the_semiconductors": 38, "structure_from_the_learned_potential": {"lattice_angstrom": [[0.0, 8.633, 0.0], [-7.476, -4.317, 0.0], [-3.126, 0.683, 34.051]], "species": ["Pd", "Pd", "Pd", "Pd", "Zn", "Zn", "Zn", "Zn", "Pd", "Pd", "Pd", "Pd", "Zn", "Zn", "Zn", "Zn", "Ga", "Ga", "Ga", "O", "O", "O", "O", "O", "O", "O", "O", "O", "Ga", "Ga", "Ga", "Ga", "Ga", "Ga", "O", "O", "O", "O", "O", "O", "O", "O", "O", "Ga", "Ga", "Ga", "Ga", "Ga", "Ga", "O", "O", "O", "O", "O", "O", "O", "O", "O", "Ga", "Ga", "Ga", "Ga", "Ga", "Ga", "O", "O", "O", "O", "O", "O", "O", "O", "O", "Ga", "Ga", "Ga", "Ga", "Ga", "Ga", "O", "O", "O", "O", "O", "O", "O", "O", "O", "Ga", "Ga", "Ga", "Ga", "Ga", "Ga", "O", "O", "O", "O", "O", "O", "O", "O", "O", "Ga", "Ga", "Ga", "Ga", "Ga", "Ga", "O", "O", "O", "O", "O", "O", "O", "O", "O", "Ga", "Ga", "Ga", "Ga", "Ga", "Ga", "O", "O", "O", "O", "O", "O", "O", "O", "O", "Ga", "Ga", "Ga", "Ga", "Ga", "Ga", "O", "O", "O", "O", "O", "O", "O", "O", "O", "Ga", "Ga", "Ga", "Zn", "Zn", "Zn", "Pd", "Pd", "Pd", "Pd", "Zn", "Zn", "Zn", "Zn", "Pd", "Pd", "Pd", "Pd", "Zn", "Zn", "Zn", "Zn", "Pd", "Pd", "Pd", "Pd", "Zn", "Zn", "Zn", "Zn", "Pd", "Pd", "Pd", "Pd", "Zn", "Zn", "Zn", "Zn", "Pd", "Pd", "Pd", "Pd", "Zn", "Zn", "Zn", "Zn"], "cartesian_positions_angstrom": [[-7.486, 4.311, -13.836], [-0.043, 4.328, -13.612], [-3.758, 6.433, -13.58], [-3.724, 2.166, -13.605], [-6.161, -2.181, -12.731], [-2.54, 0.079, -12.716], [-6.305, 2.089, -12.744], [-2.505, 4.309, -12.563], [-1.402, 6.584, -12.043], [-1.089, 2.221, -12.054], [-5.026, 4.128, -12.052], [-5.012, -0.002, -11.968], [-0.013, 8.629, -11.278], [-2.769, 1.432, -10.456], [-4.856, -2.644, -10.463], [-7.336, 1.216, -10.454], [-2.341, 7.134, -9.758], [-0.13, 2.777, -9.77], [-5.008, 3.042, -9.765], [-5.798, -1.486, -9.133], [-3.289, 0.039, -9.124], [-5.862, 1.449, -9.128], [-3.42, 5.757, -9.026], [-0.781, 4.398, -9.029], [-3.277, 2.794, -9.026], [-0.68, 7.094, -8.892], [-5.803, 4.495, -8.893], [-0.989, 1.359, -8.896], [-4.986, -0.001, -8.196], [-2.491, 4.316, -8.14], [0.001, 0.001, -8.0], [-2.479, 1.437, -7.576], [-4.99, 5.743, -7.576], [-0.006, 5.766, -7.573], [-4.24, -1.314, -6.798], [-6.493, 0.01, -6.799], [-4.219, 1.302, -6.796], [-1.74, 3.008, -6.754], [-1.737, 5.624, -6.752], [-3.999, 4.317, -6.752], [-6.709, 2.982, -6.692], [-1.537, 0.0, -6.694], [-6.704, -2.984, -6.692], [-0.002, 2.895, -5.9], [-2.508, -1.448, -5.9], [-4.968, 2.87, -5.9], [-4.984, -0.0, -5.322], [-7.476, -4.317, -5.236], [-2.492, 4.316, -5.309], [-3.257, -0.129, -4.506], [-0.759, 1.577, -4.48], [-3.468, 2.87, -4.511], [-5.73, 4.185, -4.48], [-3.255, 5.885, -4.51], [-5.96, -1.432, -4.508], [-0.752, 4.193, -4.51], [-5.737, 1.561, -4.507], [-0.986, 7.186, -4.482], [-2.492, 1.439, -3.657], [-4.984, -2.878, -3.657], [0.0, 5.755, -3.657], [0.0, 2.878, -3.064], [-2.492, -1.439, -3.064], [-4.984, 2.878, -3.064], [-6.72, 0.128, -2.24], [-1.736, 2.75, -2.24], [-6.498, -2.878, -2.24], [-1.736, 0.128, -2.24], [-4.228, -1.567, -2.24], [-1.513, 5.755, -2.24], [-4.228, 4.445, -2.24], [-6.72, 2.75, -2.24], [-4.005, 1.439, -2.24], [-4.984, 0.0, -1.417], [-7.476, -4.316, -1.417], [-2.492, 4.316, -1.417], [-2.492, 1.439, -0.823], [-4.984, 5.755, -0.823], [-7.476, 1.439, -0.823], [-0.757, 1.311, 0.0], [-5.741, -1.311, 0.0], [-0.979, 4.316, 0.0], [-3.249, 5.627, 0.0], [-0.757, 7.322, 0.0], [-3.471, 0.0, 0.0], [-5.741, 1.311, 0.0], [-3.249, 3.006, 0.0], [-5.963, 4.316, 0.0], [0.0, 2.878, 0.823], [-2.492, -1.439, 0.823], [-4.984, 2.878, 0.823], [-4.984, 0.0, 1.417], [-7.476, -4.316, 1.417], [-2.492, 4.316, 1.417], [-4.228, 1.567, 2.24], [-6.72, -0.128, 2.24], [-4.005, -1.439, 2.24], [-6.72, -2.75, 2.24], [-1.736, -0.128, 2.24], [-6.498, 2.878, 2.24], [-1.736, 5.884, 2.24], [-4.228, 4.188, 2.24], [-1.513, 2.878, 2.24], [-2.492, 1.439, 3.064], [-4.984, -2.878, 3.064], [0.0, 5.755, 3.064], [0.0, 2.878, 3.657], [-2.492, -1.439, 3.657], [-4.984, 2.878, 3.657], [-5.736, -1.577, 4.487], [-3.259, 0.123, 4.501], [-5.964, 1.446, 4.493], [-0.75, 7.075, 4.502], [-5.745, 4.437, 4.502], [-0.986, 1.442, 4.482], [-3.256, 2.744, 4.488], [-0.746, 4.453, 4.484], [-3.465, 5.746, 4.494], [-4.998, -0.002, 5.276], [-7.487, -4.3, 5.295], [-2.478, 4.306, 5.284], [-2.53, 1.428, 5.906], [-4.962, -2.91, 5.897], [0.017, 5.788, 5.901], [-1.739, 2.995, 6.685], [-6.718, -3.003, 6.71], [-6.488, -0.013, 6.698], [-1.722, 5.648, 6.734], [-1.517, 0.001, 6.747], [-4.202, -1.334, 6.741], [-4.019, 4.295, 6.774], [-4.237, 1.328, 6.8], [-6.688, 2.976, 6.835], [-0.01, 2.879, 7.483], [-2.477, -1.439, 7.598], [-4.969, 2.884, 7.802], [-4.965, -0.049, 8.056], [-2.52, 4.302, 8.082], [-7.438, -4.286, 8.114], [-0.775, 4.188, 8.842], [-0.782, 1.556, 8.947], [-5.94, -1.452, 8.971], [-0.962, 7.272, 9.011], [-3.185, 5.845, 9.013], [-3.41, 2.92, 9.041], [-5.795, 4.226, 9.051], [-3.296, -0.121, 9.046], [-5.728, 1.4, 9.091], [-0.07, 5.76, 9.557], [-4.937, 5.725, 9.706], [-2.518, 1.45, 9.707], [-0.059, 2.923, 10.296], [-2.372, 7.184, 10.528], [-5.448, 0.674, 10.973], [-0.812, 0.79, 11.741], [-0.567, 5.011, 11.855], [-4.347, 2.884, 11.772], [-4.562, -1.605, 11.862], [-6.885, 2.903, 12.412], [-3.121, 5.009, 12.424], [-3.217, 0.67, 12.437], [-6.935, -1.516, 12.684], [-1.901, 7.167, 13.298], [-5.672, 4.942, 13.399], [-1.926, 2.902, 13.416], [-5.628, 0.675, 13.519], [-0.66, 0.684, 14.276], [-4.382, -1.491, 14.365], [-0.673, 5.01, 14.395], [-4.398, 2.845, 14.282], [-3.16, 5.0, 15.15], [-6.891, 2.828, 15.154], [-3.128, 0.688, 15.101], [-6.883, -1.472, 15.236], [-1.905, 7.151, 15.985], [-5.643, 4.989, 16.03], [-1.9, 2.846, 16.031], [-5.629, 0.689, 16.089], [-4.387, 2.858, 16.872], [-0.652, 5.002, 16.978], [-4.394, -1.499, 16.924], [-0.646, 0.669, 16.873], [-3.147, 5.0, 17.805], [-6.866, 2.839, 17.806], [-3.145, 0.683, 17.683], [-6.89, -1.493, 17.848], [-5.641, 0.659, 18.69], [-1.907, 2.852, 18.666], [-5.635, 4.991, 18.7], [-1.878, 7.158, 18.643], [-4.4, 2.841, 19.452], [-0.652, 4.997, 19.577], [-4.385, -1.498, 19.478], [-0.636, 0.684, 19.453]]}, "structure_relaxed_in_r2scan": {"lattice_angstrom": [[0.0, 8.633, 0.0], [-7.476, -4.317, 0.0], [-3.128, 0.689, 34.048]], "species": ["Pd", "Pd", "Pd", "Pd", "Zn", "Zn", "Zn", "Zn", "Pd", "Pd", "Pd", "Pd", "Zn", "Zn", "Zn", "Zn", "Ga", "Ga", "Ga", "O", "O", "O", "O", "O", "O", "O", "O", "O", "Ga", "Ga", "Ga", "Ga", "Ga", "Ga", "O", "O", "O", "O", "O", "O", "O", "O", "O", "Ga", "Ga", "Ga", "Ga", "Ga", "Ga", "O", "O", "O", "O", "O", "O", "O", "O", "O", "Ga", "Ga", "Ga", "Ga", "Ga", "Ga", "O", "O", "O", "O", "O", "O", "O", "O", "O", "Ga", "Ga", "Ga", "Ga", "Ga", "Ga", "O", "O", "O", "O", "O", "O", "O", "O", "O", "Ga", "Ga", "Ga", "Ga", "Ga", "Ga", "O", "O", "O", "O", "O", "O", "O", "O", "O", "Ga", "Ga", "Ga", "Ga", "Ga", "Ga", "O", "O", "O", "O", "O", "O", "O", "O", "O", "Ga", "Ga", "Ga", "Ga", "Ga", "Ga", "O", "O", "O", "O", "O", "O", "O", "O", "O", "Ga", "Ga", "Ga", "Ga", "Ga", "Ga", "O", "O", "O", "O", "O", "O", "O", "O", "O", "Ga", "Ga", "Ga", "Zn", "Zn", "Zn", "Pd", "Pd", "Pd", "Pd", "Zn", "Zn", "Zn", "Zn", "Pd", "Pd", "Pd", "Pd", "Zn", "Zn", "Zn", "Zn", "Pd", "Pd", "Pd", "Pd", "Zn", "Zn", "Zn", "Zn", "Pd", "Pd", "Pd", "Pd", "Zn", "Zn", "Zn", "Zn", "Pd", "Pd", "Pd", "Pd", "Zn", "Zn", "Zn", "Zn"], "cartesian_positions_angstrom": [[-7.483, 4.312, -13.854], [-0.031, 4.337, -13.614], [-3.753, 6.448, -13.588], [-3.724, 2.166, -13.606], [-6.157, -2.187, -12.724], [-2.519, 0.096, -12.711], [-6.303, 2.106, -12.729], [-2.5, 4.312, -12.615], [-1.402, 6.586, -12.03], [-1.084, 2.233, -12.044], [-5.011, 4.14, -12.044], [-5.006, 0.004, -11.972], [-0.006, 8.633, -11.313], [-2.804, 1.444, -10.477], [-4.833, -2.619, -10.473], [-7.329, 1.175, -10.47], [-2.32, 7.142, -9.755], [-0.134, 2.752, -9.767], [-5.033, 3.054, -9.771], [-5.79, -1.502, -9.097], [-3.279, 0.055, -9.09], [-5.887, 1.448, -9.092], [-3.423, 5.766, -9.008], [-0.774, 4.394, -9.009], [-3.289, 2.787, -9.012], [-0.691, 7.098, -8.838], [-5.799, 4.486, -8.838], [-0.982, 1.367, -8.838], [-4.986, -0.0, -8.192], [-2.494, 4.313, -8.145], [0.001, 0.001, -7.978], [-2.484, 1.436, -7.585], [-4.99, 5.748, -7.582], [-0.003, 5.764, -7.581], [-4.234, -1.314, -6.777], [-6.498, 0.008, -6.777], [-4.221, 1.305, -6.777], [-1.738, 3.008, -6.735], [-1.737, 5.622, -6.734], [-4.001, 4.318, -6.733], [-6.712, 2.977, -6.659], [-1.542, 0.01, -6.659], [-6.696, -2.986, -6.659], [-0.002, 2.894, -5.901], [-2.505, -1.449, -5.901], [-4.968, 2.87, -5.901], [-4.984, -0.0, -5.327], [-7.476, -4.317, -5.237], [-2.492, 4.316, -5.318], [-3.26, -0.13, -4.487], [-0.758, 1.575, -4.462], [-3.469, 2.874, -4.494], [-5.733, 4.185, -4.462], [-3.253, 5.884, -4.495], [-5.958, -1.427, -4.486], [-0.754, 4.192, -4.495], [-5.734, 1.557, -4.486], [-0.985, 7.189, -4.461], [-2.492, 1.439, -3.657], [-4.984, -2.878, -3.657], [0.0, 5.755, -3.657], [0.0, 2.878, -3.064], [-2.492, -1.439, -3.064], [-4.984, 2.878, -3.064], [-6.72, 0.128, -2.24], [-1.736, 2.75, -2.24], [-6.498, -2.878, -2.24], [-1.736, 0.128, -2.24], [-4.228, -1.567, -2.24], [-1.513, 5.755, -2.24], [-4.228, 4.445, -2.24], [-6.72, 2.75, -2.24], [-4.005, 1.439, -2.24], [-4.984, 0.0, -1.417], [-7.476, -4.316, -1.417], [-2.492, 4.316, -1.417], [-2.492, 1.439, -0.823], [-4.984, 5.755, -0.823], [-7.476, 1.439, -0.823], [-0.757, 1.311, 0.0], [-5.741, -1.311, 0.0], [-0.979, 4.316, 0.0], [-3.249, 5.627, 0.0], [-0.757, 7.322, 0.0], [-3.471, 0.0, 0.0], [-5.741, 1.311, 0.0], [-3.249, 3.006, 0.0], [-5.963, 4.316, 0.0], [0.0, 2.878, 0.823], [-2.492, -1.439, 0.823], [-4.984, 2.878, 0.823], [-4.984, 0.0, 1.417], [-7.476, -4.316, 1.417], [-2.492, 4.316, 1.417], [-4.228, 1.567, 2.24], [-6.72, -0.128, 2.24], [-4.005, -1.439, 2.24], [-6.72, -2.75, 2.24], [-1.736, -0.128, 2.24], [-6.498, 2.878, 2.24], [-1.736, 5.884, 2.24], [-4.228, 4.188, 2.24], [-1.513, 2.878, 2.24], [-2.492, 1.439, 3.064], [-4.984, -2.878, 3.064], [0.0, 5.755, 3.064], [0.0, 2.878, 3.657], [-2.492, -1.439, 3.657], [-4.984, 2.878, 3.657], [-5.736, -1.576, 4.469], [-3.257, 0.126, 4.486], [-5.965, 1.446, 4.476], [-0.749, 7.076, 4.485], [-5.741, 4.437, 4.486], [-0.985, 1.435, 4.464], [-3.257, 2.742, 4.472], [-0.753, 4.451, 4.466], [-3.468, 5.744, 4.479], [-4.998, -0.002, 5.279], [-7.483, -4.304, 5.3], [-2.482, 4.304, 5.288], [-2.528, 1.428, 5.909], [-4.964, -2.911, 5.9], [0.014, 5.784, 5.903], [-1.736, 2.995, 6.665], [-6.72, -3.001, 6.686], [-6.492, -0.014, 6.677], [-1.728, 5.648, 6.708], [-1.517, -0.005, 6.719], [-4.204, -1.335, 6.716], [-4.018, 4.293, 6.752], [-4.244, 1.326, 6.764], [-6.687, 2.975, 6.807], [-0.009, 2.876, 7.491], [-2.479, -1.44, 7.604], [-4.97, 2.878, 7.804], [-4.962, -0.05, 8.049], [-2.525, 4.302, 8.08], [-7.44, -4.288, 8.108], [-0.782, 4.186, 8.816], [-0.782, 1.553, 8.927], [-5.945, -1.452, 8.932], [-0.961, 7.265, 8.993], [-3.188, 5.849, 8.993], [-3.404, 2.907, 9.014], [-5.786, 4.238, 9.007], [-3.281, -0.124, 8.99], [-5.732, 1.402, 9.055], [-0.073, 5.751, 9.568], [-4.941, 5.734, 9.719], [-2.52, 1.44, 9.73], [-0.061, 2.931, 10.288], [-2.357, 7.196, 10.547], [-5.464, 0.721, 10.994], [-0.814, 0.809, 11.739], [-0.574, 5.008, 11.854], [-4.338, 2.903, 11.774], [-4.565, -1.598, 11.854], [-6.881, 2.9, 12.43], [-3.122, 5.034, 12.45], [-3.223, 0.667, 12.412], [-6.931, -1.505, 12.686], [-1.89, 7.178, 13.29], [-5.672, 4.947, 13.406], [-1.921, 2.917, 13.426], [-5.621, 0.679, 13.528], [-0.656, 0.696, 14.283], [-4.381, -1.483, 14.367], [-0.67, 5.017, 14.385], [-4.39, 2.848, 14.284], [-3.154, 5.014, 15.165], [-6.888, 2.828, 15.159], [-3.124, 0.68, 15.096], [-6.877, -1.457, 15.246], [-1.893, 7.166, 15.993], [-5.64, 4.99, 16.024], [-1.902, 2.839, 16.024], [-5.62, 0.701, 16.093], [-4.383, 2.865, 16.884], [-0.656, 5.001, 16.962], [-4.385, -1.495, 16.926], [-0.627, 0.689, 16.885], [-3.135, 5.013, 17.812], [-6.868, 2.842, 17.805], [-3.136, 0.688, 17.668], [-6.88, -1.476, 17.851], [-5.64, 0.675, 18.685], [-1.905, 2.859, 18.652], [-5.627, 5.0, 18.684], [-1.866, 7.172, 18.65], [-4.394, 2.855, 19.461], [-0.65, 5.004, 19.564], [-4.384, -1.489, 19.481], [-0.627, 0.697, 19.461]]}}], "notes_on_the_results": {"notes": ["the search could add or remove atoms at the chemical potentials given, as if from a reservoir, and the interface energy includes what that gained; had the two crystals been their only source, with pure elements left over, the same cells would give 1.78 J/m², or less if those elements reacted in turn"]}, "run_times": ["structure search with the learned potential PET-MAD (194 atoms): 591 s on 16 vCPUs (Intel Xeon).", "r²SCAN relaxation in our DFT code (194 atoms): 271 s on 16 vCPUs (Intel Xeon).", "r²SCAN single point in our DFT code (194 atoms): 3,980 s on 16 vCPUs (Intel Xeon)."]}